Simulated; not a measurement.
{"formula": "C28H32N16", "space_group": "P-1", "property": "Bader charges", "method": {"name": "r²SCAN+rVV10, with Bader's analysis of the density", "program": "our DFT code", "known_error": "In our tests on over 100 crystals, our DFT code's and VASP's mean charges of an element differed by 0.01 e in the median, and by about 0.3 e at most, in perchlorates, where our DFT code's match a calculation with all the electrons."}, "notes": ["Sites are numbered by element in the order of the structure's list, and are given only where an element's atoms differ by 0.05 e or more.", "A Bader charge is not an oxidation state: in a salt it's usually smaller, and in an alloy it also counts how the atoms share the space.", "Our own script averages the atoms' charges, and gives any maximum of the density on a bond between two like atoms of a non-metal or metalloid to those atoms.", "The remaining notes are on the crystal's structure and ground state.", "In a crystal of molecules, the gap in r²SCAN+rVV10 was typically 35 to 45% narrower than by G₀W₀ in our tests."], "structure": {"cell": {"a": 6.921, "b": 10.057, "c": 10.637, "alpha": 78.42, "beta": 73.92, "gamma": 73.39}, "sites": [["C", "2i", 0.0126, 0.4839, 0.271], ["C", "2i", 0.0221, 0.6289, 0.6121], ["C", "2i", 0.2191, 0.1241, 0.0573], ["C", "2i", 0.2348, 0.4563, 0.189], ["C", "2i", 0.2297, 0.9828, 0.0701], ["C", "2i", 0.2488, 0.5971, 0.5375], ["C", "2i", 0.2413, 0.8515, 0.439], ["C", "2i", 0.2461, 0.2024, 0.9328], ["C", "2i", 0.273, 0.7669, 0.9817], ["C", "2i", 0.2708, 0.9153, 0.9593], ["C", "2i", 0.2835, 0.1371, 0.8221], ["C", "2i", 0.3, 0.6998, 0.4142], ["C", "2i", 0.2987, 0.994, 0.8338], ["C", "2i", 0.3475, 0.9303, 0.7124], ["H", "2i", 0.0231, 0.2691, 0.3524], ["H", "2i", 0.0268, 0.4141, 0.6941], ["H", "2i", 0.079, 0.3635, 0.4536], ["H", "2i", 0.091, 0.5093, 0.7926], ["H", "2i", 0.0742, 0.8908, 0.4697], ["H", "2i", 0.186, 0.1726, 0.1456], ["H", "2i", 0.202, 0.9228, 0.167], ["H", "2i", 0.218, 0.6965, 0.3411], ["H", "2i", 0.2379, 0.3133, 0.9221], ["H", "2i", 0.279, 0.3606, 0.1439], ["H", "2i", 0.2932, 0.4918, 0.5087], ["H", "2i", 0.2977, 0.9196, 0.3508], ["H", "2i", 0.3027, 0.196, 0.7241], ["H", "2i", 0.3447, 0.5938, 0.6053], ["H", "2i", 0.3459, 0.4485, 0.2472], ["H", "2i", 0.4652, 0.6691, 0.3673], ["N", "2i", 0.2092, 0.9393, 0.6439], ["N", "2i", 0.2596, 0.5699, 0.0815], ["N", "2i", 0.2675, 0.6928, 0.1014], ["N", "2i", 0.2598, 0.5638, 0.9583], ["N", "2i", 0.2693, 0.6882, 0.8931], ["N", "2i", 0.3244, 0.8698, 0.5446], ["N", "2i", 0.4609, 0.1408, 0.3446], ["N", "2i", 0.4789, 0.1788, 0.4514]], "relaxed_in": "r²SCAN+rVV10", "starting_structure": "a measured one from the Crystallography Open Database"}, "values": {"mean_charges_e": {"C": 0.2, "H": 0.04, "N": -0.43}, "charges_of_unlike_sites_e": {"C1": 0.03, "C2": 0.03, "C3": -0.02, "C4": 0.35, "C5": -0.01, "C6": 0.02, "C7": 0.33, "C8": -0.03, "C9": 1.0, "C10": 0.02, "C11": -0.03, "C12": 0.03, "C13": 0.02, "C14": 1.04, "H1": 0.01, "H2": 0.0, "H3": 0.01, "H4": 0.03, "H5": 0.08, "H6": 0.06, "H7": 0.07, "H8": 0.04, "H9": 0.07, "H10": 0.07, "H11": 0.0, "H12": 0.07, "H13": 0.06, "H14": 0.0, "H15": 0.08, "H16": 0.01, "N1": -0.67, "N2": -0.35, "N3": -0.66, "N4": -0.09, "N5": -0.62, "N6": -0.35, "N7": -0.64, "N8": -0.09}, "mean_basin_volumes_Å3": {"C": 8.9, "H": 6.6, "N": 13.1}}, "ground_state": {"method": "r²SCAN+rVV10", "program": "our DFT code", "energy_above_hull_meV_per_atom": 244, "magnetic_order": "none"}, "notes_on_the_results": {"notes": ["The remaining notes are on the crystal's structure and ground state.", "Its volume ends 6% smaller than in the measured structure from which it began. The calculation leaves out thermal and zero-point expansion."]}, "run_times": {"this_property": ["Our DFT code, r²SCAN+rVV10 single point with Bader charges (76 atoms, 72 k-points): 27 s on 16 vCPUs (AMD EPYC)."]}}